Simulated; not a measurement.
{"formula": "Sc8OS3", "space_group": "R-3m", "property": "electric field gradients and quadrupole couplings", "method": {"name": "r²SCAN", "program": "dft", "known_error": "In our tests on 74 crystals, none a known magnet or with a U, 83 quadrupole couplings lay typically 10% from the measured ones, but small ones can be far off, and in four salts with nearly degenerate d orbitals Fe's Mössbauer splittings were mostly 1.6 to 3 times too large."}, "notes": ["The gradients are for atoms at rest. Vzz is the tensor's principal value of largest size. A coupling is the size of eQVzz/h, for the isotope's tabulated quadrupole moment Q (Stone, IAEA, INDC(NDS)-0833, 2021). A site's number counts its element's sites in the structure's order."], "caution": "Some of these results are doubtful; see the notes after them.", "structure": {"cell": {"a": 6.979, "c": 16.581}, "sites": [["Sc", "6c", 0, 0, 0.2453], ["Sc", "18h", 0.1514, 0.8486, 0.0837], ["O", "3a", 0, 0, 0], ["S", "9e", 0.5, 0, 0]], "relaxed_in": "r²SCAN", "starting_structure": "a calculated one from the Alexandria database"}, "values": {"sites": {"Sc1": {"Vzz_1e21_V_per_m2": -1.83, "asymmetry": 0.0, "Vzz_axis": "along c", "isotope": "45Sc", "quadrupole_coupling_size_MHz": 9.75, "highest_NQR_line_MHz": 2.09}, "Sc2": {"Vzz_1e21_V_per_m2": -1.84, "asymmetry": 0.44, "isotope": "45Sc", "quadrupole_coupling_size_MHz": 9.79, "highest_NQR_line_MHz": 2.06}, "O": {"Vzz_1e21_V_per_m2": 0.02}, "S": {"Vzz_1e21_V_per_m2": -2.54, "asymmetry": 0.11, "isotope": "33S", "quadrupole_coupling_size_MHz": 4.27, "highest_NQR_line_MHz": 2.14}}}, "ground_state": {"method": "r²SCAN", "program": "dft", "energy_above_hull_meV_per_atom": 95, "magnetic_order": "ferromagnetic", "kind_of_order_is_decided_in_this_method": false}, "notes_on_the_results": {"notes": ["At O and S, a coarser mesh of k-points may change the gradient by up to a quarter, or by 0.04 × 10²¹ V/m² where it is small.", "At O the asymmetry comes out as 0.00, and 17O's coupling and highest NQR line as 0.011 and 0.003 MHz. Only Vzz is given as a value, and it shows only that the gradient is near zero, since in a metal so small a one may be mostly the k-mesh's noise.", "The gradients are those of the magnetic state, whose order, uneven filling of the orbitals or slight distortion can give a site a gradient or an asymmetry that the structure's symmetry forbids. Where it makes a site's atoms differ, the largest is given. Vzz runs from −1.83 to −1.59 at Sc1 and from −1.84 to −1.70 at Sc2. An NQR line leaves out the hyperfine field of that order, which would split it.", "The remaining notes are on the crystal's structure and ground state.", "The magnetic order is undecided, since a rougher run with opposed spins, which are slight within the atomic spheres, ended near or below parallel spins and wasn't followed up. DFT often gives a metal weak moments that the real one lacks, so this one's may not be real."]}, "run_times": {"this_property": ["r²SCAN single point with electric field gradients, 2 runs (12 atoms, spin-polarised): 66 s (432 k-points) and 2.0 min (1,024 k-points) on 16 vCPUs (AMD EPYC)."]}}